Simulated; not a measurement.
{"formula": "SnGe3S4", "space_group": "Pm", "property": "effective masses", "method": {"name": "r²SCAN+rVV10 without spin–orbit coupling or phonons, as the bare bands' conductivity masses, averaged over each edge's carriers at 300 K", "program": "The DFT code and BoltzTraP2 26.3.1", "known_error": "In our tests against HSE06 with spin–orbit coupling, r²SCAN's mean masses were 8% off for the electrons of 12 semiconductors and 13% off for the holes of nine, which were mostly too light."}, "notes": ["The layers lie in the ab plane.", "A carrier's mass is the harmonic mean over directions.", "The distance to the next band is the least at one k-point, among the states within 0.1 eV of the edge.", "Spin–orbit coupling on its heavy atoms can change the masses markedly.", "Coordinates of k are in the reciprocal axes of the conventional cell.", "The remaining notes are on the crystal's structure and ground state.", "The gap in r²SCAN+rVV10 is typically 20 to 30% too narrow, by our tests."], "structure": {"cell": {"a": 4.435, "b": 3.693, "c": 10.702, "beta": 90.09}, "sites": [["Sn", "1a", 0, 0, 0], ["Ge", "1a", 0.2444, 0, 0.5053], ["Ge", "1b", 0.5161, 0.5, 0.2643], ["Ge", "1b", 0.7485, 0.5, 0.7528], ["S", "1a", 0.3933, 0, 0.7275], ["S", "1a", 0.8722, 0, 0.2419], ["S", "1b", 0.4016, 0.5, 0.0423], ["S", "1b", 0.8897, 0.5, 0.5353]], "relaxed_in": "r²SCAN+rVV10", "starting_structure": "a calculated one from the Open Quantum Materials Database"}, "values": {"electron_mass_mₑ": 0.64, "electron_masses_by_direction_mₑ": {"at 19° from the normal to the ab plane": 0.46, "at 19° from a": 0.57, "along b": 1.3}, "electron_mass_within_layers_mₑ": 0.78, "electron_density_of_states_mass_mₑ": 1.6, "effective_density_of_conduction_states_at_300_K_per_cm3": 4.9e+19, "conduction_bottom_at": "near k = (0.1, 0.5, 0)", "distance_to_the_next_conduction_band_eV": 0.23, "hole_mass_mₑ": 0.9, "hole_masses_by_direction_mₑ": {"at 3° from [10−1]": 2.5, "across that direction": 0.68}, "hole_mass_within_layers_mₑ": 0.73, "hole_density_of_states_mass_mₑ": 1.7, "effective_density_of_valence_states_at_300_K_per_cm3": 5.5e+19, "valence_top_at": "near k = (0.41, 0, −0.37)", "distance_to_the_next_valence_band_eV": 0.17}, "ground_state": {"method": "r²SCAN+rVV10", "program": "dft", "energy_above_hull_meV_per_atom": 27, "magnetic_order": "none"}, "run_times": {"this_property": ["r²SCAN+rVV10 single point with band energies, 2 runs (8 atoms, 60 k-points): 9 s (bands at 2 k-points) and 18 s (bands at 88 k-points) on 4 vCPUs (AMD EPYC).", "r²SCAN+rVV10 single point with band energies, 4 runs (8 atoms, 60 k-points): from 11 s to 13 s (both of those: bands at 320 k-points) on 16 vCPUs (AMD EPYC), summing to 48 s.", "BoltzTraP2, band interpolation and Boltzmann transport (8 atoms, 4 bands, 593 irreducible k-points): 6 s on 4 vCPUs (AMD EPYC).", "Together these used 15 vCPU-minutes."]}}